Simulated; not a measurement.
{"formula": "Ca2Ni4InSn3", "space_group": "P-4m2", "property": "plasma frequency and Fermi velocity", "method": {"name": "r²SCAN", "program": "The DFT code and BoltzTraP2 26.3.1", "known_error": "In our tests on 28 metals, its plasma frequencies missed the measured ones by 13% in the median and were mostly too high, most of all in the magnets Fe and FeSn, at 1.7 and 2.6 times the measured."}, "notes": ["BoltzTraP2 interpolated the bands from 270 irreducible k-points. The sums over the Fermi surface are at 300 K, without spin–orbit coupling. The plasma frequency is Drude's, unscreened. All electrons are taken to have one mean free path λ, which isn't calculated. Correlations that make electrons heavier are left out."], "values": {"plasma_frequency_eV": 4.5, "rms_fermi_velocity_1e5_m_per_s": 5.05, "resistivity_times_mean_free_path_1e-16_ohm_m2": 12.7, "lowest_plasma_frequency_eV": 3.71, "highest_plasma_frequency_eV": 4.84, "resistivity_times_mean_free_path_along_best_axis_1e-16_ohm_m2": 10.6, "resistivity_times_mean_free_path_along_worst_axis_1e-16_ohm_m2": 21.1}, "structure": {"cell": {"a": 4.409, "c": 10.14}, "sites": [["Ca", "2g", 0, 0.5, 0.239], ["Ni", "1a", 0, 0, 0], ["Ni", "1b", 0.5, 0.5, 0], ["Ni", "2g", 0, 0.5, 0.6318], ["In", "1c", 0.5, 0.5, 0.5], ["Sn", "1d", 0, 0, 0.5], ["Sn", "2g", 0, 0.5, 0.8777]], "relaxed_in": "r²SCAN", "starting_structure": "a calculated one from the Alexandria database"}, "ground_state": {"method": "r²SCAN", "program": "dft", "energy_above_hull_meV_per_atom": 32, "magnetic_order": "none"}, "notes_on_the_results": {"notes": ["The plasma frequency is 4.84 eV in the ab plane and 3.71 along c, with a root mean square of 4.50. On their own k-mesh, these sums have 0.60 states per eV and atom at the Fermi level.", "The resistivity times λ is 10.6 × 10⁻¹⁶ Ω m² in the ab plane and 21.1 along c, with a harmonic mean of 12.7."]}, "run_times": {"this_property": ["r²SCAN single point with band energies (10 atoms, 256 k-points, bands at 50 k-points): 30 s on 4 vCPUs (AMD EPYC).", "r²SCAN single point with band energies, 4 runs (10 atoms, 256 k-points): from 15 s (bands at 115 k-points) to 37 s (bands at 320 k-points) on 16 vCPUs (AMD EPYC), summing to 1.8 min.", "BoltzTraP2, band interpolation and Boltzmann transport, 3 runs (10 atoms, 8 bands): from 5 s (50 irreducible k-points) to 6 s (270 irreducible k-points) on 4 vCPUs (AMD EPYC), summing to 16 s.", "Together these used 32 vCPU-minutes."]}}